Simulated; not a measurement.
{"formula": "Mg2AlVO6", "space_group": "R3", "property": "band gap under pressure", "method": {"name": "r²SCAN, from cells of slightly less and more volume with the shape and atoms relaxed, at 0 K", "program": "dft", "known_error": "In our tests of r²SCAN on nine mostly stiff crystals without moments, the gap's dE/d ln V was on average 1.0 eV from the measured one and its dE/dP 7 meV per GPa, though a soft crystal's error per GPa can be many times that."}, "notes": ["The remaining notes are on the crystal's structure and ground state.", "In our tests on thirteen oxides of pentavalent V, the gap in r²SCAN was from 13% narrower than the measured one to 30% wider, and more often wider."], "caution": "Some of these results are doubtful; see the notes after them.", "structure": {"cell": {"a": 4.979, "c": 13.22}, "sites": [["Mg", "3a", 0, 0, 0], ["Mg", "3a", 0, 0, 0.4904], ["Al", "3a", 0, 0, 0.7127], ["V", "3a", 0, 0, 0.2098], ["O", "9b", 0.0509, 0.7027, 0.7738], ["O", "9b", 0.0534, 0.3372, 0.2735]], "relaxed_in": "r²SCAN", "starting_structure": "a calculated one from the Alexandria database"}, "values": {"gap_slope_with_pressure_meV_per_GPa": null, "gap_slope_with_log_volume_eV": null, "least_direct_gap_slope_with_log_volume_eV": null, "hydrostatic_bulk_modulus_GPa": 167}, "ground_state": {"method": "r²SCAN", "program": "dft", "energy_above_hull_meV_per_atom": 113, "band_gap_eV": 2.31, "magnetic_order": "none"}, "notes_on_the_results": {"notes": ["With 2% less and more volume (steps of 0.02 in ln V), and the shape and atoms relaxed, the pressure changes by +3.59 and −3.07 GPa, which is a bulk modulus of 167 GPa. Each 1% of volume changes a by 0.29% and c by 0.43%.", "The r²SCAN gap changes by −7 meV when squeezed and by +31 meV when stretched. Those make no single slope. The squeezed side alone gives a dE/d ln V of 0.35 eV and the stretched side 1.54, and neither counts as a result.", "The least direct gap changes by +14 meV when squeezed and by +4 meV when stretched. Those make no single slope. The squeezed side alone gives a dE/d ln V of −0.72 eV and the stretched side 0.21, and neither counts as a result."]}, "run_times": {"this_property": ["r²SCAN relaxation in a fixed cell, 5 runs (10 atoms, 432 k-points): from 7 s (2 steps) to 17 s (5 steps) on 16 vCPUs (AMD EPYC), summing to 66 s.", "r²SCAN single point with band energies, 3 runs (10 atoms, bands at 44 k-points): from 6 s (98 k-points) to 9 s (100 k-points) on 4 vCPUs (AMD EPYC), summing to 24 s.", "Together these used 19 vCPU-minutes."]}}